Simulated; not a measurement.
{"formula": "Y4CuAg", "space_group": "P4/mmm", "property": "magnetic ground state among collinear orders", "method": {"name": "r²SCAN", "program": "dft", "known_error": "On metals with no moment on V to Ni or in an f shell in our tests, it told rightly whether a magnet has a net moment or is an antiferromagnet in 4 of 7, gave moments to 7 of 18 that have no magnetic order, and made weak magnets' moments several times too large. Its competing phases and elements may have used any of our builds. Put on one zero, their energies agreed within 0.13 meV per atom in nine of ten, but about one magnetic run in fifty ended in another state."}, "notes": ["The moments are spins alone, and a site's is that within a sphere whose radius is about 0.4 of its atom's shortest bond.", "A label such as Y1 counts that element's sites, in the structure's order.", "r²SCAN can give a metal moments that are too large, or that the real one lacks, and can choose the wrong order."], "caution": "Some of these results are doubtful; see the notes after them.", "values": {"magnetic_order": "antiferromagnetic", "kind_of_order_is_decided_in_this_method": true, "net_moment_μB_per_formula_unit": 0.0, "site_moments_μB": {"Y1": [0.23, -0.23], "Y2": [0.17, -0.17]}, "list_of_orders": [{"order": "the ground state's order (spins opposed in all of the Y2–Y2 pairs at 3.35 Å and all of the Y1–Y1 pairs at 3.71 Å)", "energy_meV_per_magnetic_atom": -5.5}, {"order": "spins opposed in none of the Y2–Y2 pairs at 3.35 Å and all of the Y1–Y1 pairs at 3.71 Å", "energy_meV_per_magnetic_atom": -2.8}, {"order": "parallel spins", "energy_meV_per_magnetic_atom": 0}]}, "structure": {"cell": {"a": 3.555, "c": 12.416}, "sites": [["Y", "2g", 0, 0, 0.35], ["Y", "2h", 0.5, 0.5, 0.1353], ["Cu", "1a", 0, 0, 0], ["Ag", "1d", 0.5, 0.5, 0.5]], "relaxed_in": "r²SCAN", "starting_structure": "a calculated one from the Alexandria database"}, "ground_state": {"method": "r²SCAN", "program": "dft", "energy_above_hull_meV_per_atom": 46}, "notes_on_the_results": {"notes": ["By their coarse meshes of k-points, the list's energies can be several meV off.", "Spins are opposed in all of the Y2–Y2 pairs at 3.36 Å and in none of the Y1–Y1 pairs at 3.56 Å. The spins form (001) layers 2.7 to 3.7 Å apart, two up and two down.", "This is the lowest state found from 19 collinear starts. The list's distances and energies, per Y, are from rougher runs with fewer k-points, on the structure relaxed from parallel spins. With the two compared states relaxed and with the full k-points, this state lies 7.7 meV per Y below parallel spins. The list leaves out further states, from +0.6 up."]}}